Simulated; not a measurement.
{"formula": "CsKPo", "space_group": "Pnma", "property": "orbital make-up of the electronic states", "method": {"name": "r²SCAN+rVV10, with Löwdin's projections of the states", "program": "our DFT code", "known_error": "In our tests on 61 crystals, our DFT code and VASP agreed within 0.05 eV on a centre and 1 point on a share nine times in ten, but another choice of orbitals often changes a share by 10 to 60% of itself, and typically moves a centre by 0.1 eV, or by 0.3 for an early metal's d and 0.7 for a metal's p."}, "notes": ["Our DFT code projects the states on free atoms' orbitals, made orthogonal by Löwdin's method, and our own script averages over energy, so counts and shares are approximate.", "A shell's centre is the mean energy of the middle 80% of its filled states, over all its element's atoms, and its marks are the means around their 10% and 90% points. Its count includes its share of the bonds, so a formally empty shell has one too.", "Energies are from the valence-band top, and states are counted down to −17 eV. A shell may have gaps between its marks, so its centre is a mean and needn't be a level. Weight in a distant band can pull a mark far out, and the centre too.", "The shares of the highest filled and the lowest empty state are means over any states that are degenerate with them. Those within 0.3 eV can differ, since a flatter band nearby can outweigh that state.", "The empty d shell of Cs isn't projected on, so the other atoms' shares take in part of that weight.", "These states are calculated without spin–orbit coupling, which would split Cs 5p and Po 6p.", "The remaining notes are on the crystal's structure and ground state.", "Nearly all the compounds of Po from which the hull is built are copies of like elements' compounds, so a missing competing phase is likelier than usual.", "Without spin–orbit coupling, the gap in r²SCAN+rVV10 of a compound of Pb, Bi or Po can be far wider than the real one, as it is in PbTe and Bi₂Te₃.", "With spin–orbit coupling a gap in r²SCAN+rVV10 is usually too narrow, so it needn't be nearer the real one than the gap without."], "caution": "Some of these results are doubtful; see the notes after them.", "values": {"filled_shells": {"Cs 5p": {"electrons_per_atom": 6.0, "centre_eV": -8.68, "lower_mark_eV": -8.8, "upper_mark_eV": -8.6}, "K 3p": {"electrons_per_atom": 6.0, "centre_eV": -13.85, "lower_mark_eV": -13.9, "upper_mark_eV": -13.8}, "Po 6p": {"electrons_per_atom": 5.3, "centre_eV": -0.39, "lower_mark_eV": -0.8, "upper_mark_eV": -0.2}}, "shares_within_0.3_eV_of_the_valence_band_top_percent": {"Po 6p": 95, "the rest": 5}, "shares_within_0.3_eV_of_the_conduction_band_bottom_percent": {"Po 6p": 5, "the rest": 95}, "shares_of_the_highest_filled_state_percent": {"Po 6p": 97, "the rest": 3}, "shares_of_the_lowest_empty_state_percent": {"the rest": 100}}, "structure": {"cell": {"a": 9.411, "b": 5.809, "c": 10.432}, "sites": [["Cs", "4c", 0.0112, 0.25, 0.1932], ["K", "4c", 0.1524, 0.25, 0.5787], ["Po", "4c", 0.273, 0.25, 0.8996]], "relaxed_in": "r²SCAN+rVV10", "starting_structure": "a guess, made by putting other elements into another crystal's structure, with its cell estimated from like compounds, by learned potentials and a fit to DFT's volumes"}, "ground_state": {"method": "r²SCAN+rVV10", "program": "our DFT code", "energy_above_hull_meV_per_atom": 0, "magnetic_order": "none"}, "notes_on_the_results": {"notes": ["The highest energy at which Cs 5p holds most of the states is −8.56 eV, and the next band begins 7.50 eV above that. The highest energy at which K 3p holds most of the states is −13.81 eV, and the next band begins 2.80 eV above that.", "The rest of the states lies in shells that aren't named, such as most elements' outer s, or in no orbital, as between the atoms. At the conduction-band bottom it is so large that the named shells are a poor description. Most metals' empty p shells aren't projected on, so their neighbours' counts and shares take in part of that weight."]}, "run_times": {"this_property": ["Our DFT code, r²SCAN+rVV10 single point with density of states (12 atoms, 45 k-points, 360-point k-mesh for the density of states): 82 s on 16 vCPUs (Intel Xeon)."]}}